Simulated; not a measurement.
{"subject": "Diffusion of one Au adatom at a B step (with a triangular microfacet) of Cu(111)", "series": ["Adatoms at a B step (with a triangular microfacet) of Cu(111), in which the adatom changes", "Au adatoms at a B step (with a triangular microfacet) of metals' close-packed faces, in which the substrate's metal changes"], "substrate": "The cell has Cu₉₆ and one adatom, in 10.07 × 11.81 Å at 90°, and is 24.2 Å high. It was cut from the fcc crystal (a = 3.561 Å in r²SCAN+rVV10), with close-packed rows along x, and its lowest 48 atoms are held. The slab is the vicinal (3 3 2) face, whose straight steps have no kinks and lie only five or six rows apart. The clean slab was relaxed in each semilocal method, also from one random shake, which found nothing lower by over 0.02 eV. No other reconstruction was tried, whatever the real face does.", "method": {"r²SCAN+rVV10": "Plane-wave PAW in the DFT code, with a cutoff of 450 eV (the middle of a smooth one), 3 × 3 k-points centred on Γ, Gaussian smearing of 0.15 eV extrapolated to zero, and a dipole correction. Sites and saddles were run without spin, unless a test of each found a lower magnetic state. Each site and saddle is converged to 0.03 eV/Å on DFT's own forces, and each saddle's DFT curvature along its path is negative or nearly zero, unless a doubt says otherwise. Forces had an SCF tolerance of 1e-6 eV an atom, which is looser than the default. Each energy had the default, and the program's search for lower electronic states.", "PBEsol": "Converged in the same way at its own lattice constant (+0.1%), with a cutoff of 420 eV. Its points began at r²SCAN+rVV10's, and it had no search of its own for other sites or paths.", "RPBE": "Converged in the same way at its own lattice constant (+3.2%), with a cutoff of 420 eV. Its points began at r²SCAN+rVV10's, and it had no search of its own for other sites or paths.", "search": "The learned potential PET-MAD-S v1.6.0, corrected to this case's 28 r²SCAN+rVV10 points, proposed the structures. From 17 unlike places it found 6 sites and traced 3 paths between sites, and 3 exchanges with one surface atom, of which DFT followed the lowest if it came within about 0.6 eV of the hops. Every energy here is DFT's, but which sites a saddle joins, and the stability of each point in other directions, rest on that corrected potential.", "left_out": "The energies have no zero-point or thermal part, and no spin–orbit coupling. The cell is neutral, and the surface has no defects but those named."}, "known_errors": ["Against 5 measured barriers along steps, r²SCAN+rVV10's median error is 35% (0.27 eV), and against 10 measured Ehrlich–Schwoebel barriers it is 0.15 eV (120% of their mean size), with 0.68 eV the worst. PBEsol's are 39% and 136%, and RPBE's 30% and 98%. Always guessing the median measured value would err by 18% and 0.05 eV (44%), so both miss our marks. It was noticed afterwards that one measured descent probably counts from a trap at the step's brink. Counted so, r²SCAN+rVV10's median error falls to 0.10 eV (85%), which still misses. Real steps have kinks, at which descent can be easier. On flat faces, mostly of metals, r²SCAN+rVV10's barriers have a median error of 26% against 87 measurements, which misses our mark of 20%.", "Against 26 measured adsorption energies of metal atoms, nearly all on metals, r²SCAN+rVV10's median error is 26% (0.53 eV; always guessing the measured median gives 15%), and it binds too strongly in 21. That misses our mark of 10%.", "A harder search from other starts, begun on another potential, was made for 7 random cases of this sort (1 slower one had not ended, and may do worse). It changed none of 27 barriers by over 0.03 eV, and 1 more had a value in only one of the searches. Rearranged structures are only met by chance, and it met one over 0.1 eV below the usual search's lowest in none of those cases.", "In 4 random cases at steps, one more layer with a finer k-mesh and more vacuum changed barriers by a mean of 0.02 eV (4% of their mean size) and at most 0.05 eV, and adsorption energies by a mean of 0.01 eV (1% or less of their mean size) and at most 0.01 eV. It changed one case's Ehrlich–Schwoebel barriers by more, from +0.09 to -0.06 eV by a hop, and from -0.07 to -0.16 by exchange. Wider terraces weren't tried. "], "meanings": "An adsorption energy is from the clean slab and the free atom, and is negative where the atom binds. The terrace's hop runs along the step, between the first and second rows behind the edge's own. A barrier for descending counts from the lowest site at the brink, or from the terrace's if the brink has none. An Ehrlich–Schwoebel barrier is the descent's saddle less that of the terrace's hop. In an exchange the adatom takes the place of an atom of the edge, and pushes it out to the step's foot. Exchange on the terrace and along the foot isn't covered, though on some (100) faces it is the terrace's easier move.", "energies_eV": {"barrier for hopping on the terrace": {"r²SCAN+rVV10": 0.057, "PBEsol": 0.061, "RPBE": 0.06}, "barrier for hopping along the step's foot": {"r²SCAN+rVV10": 0.446, "PBEsol": 0.45, "RPBE": 0.359}, "barrier for descending by a hop": {"r²SCAN+rVV10": 0.446, "PBEsol": 0.461, "RPBE": 0.31}, "Ehrlich–Schwoebel barrier, by a hop": {"r²SCAN+rVV10": 0.326, "PBEsol": 0.321, "RPBE": 0.154}, "barrier for descending by exchange": {"r²SCAN+rVV10": 0.196, "PBEsol": 0.207, "RPBE": 0.251}, "Ehrlich–Schwoebel barrier, by exchange": {"r²SCAN+rVV10": 0.076, "PBEsol": 0.068, "RPBE": 0.096}, "energy at the step's foot, from the terrace": {"r²SCAN+rVV10": -0.701, "PBEsol": -0.701, "RPBE": -0.442}, "adsorption energy at the step's foot": {"r²SCAN+rVV10": -4.151, "PBEsol": -4.022, "RPBE": -2.893}}, "agreement_between_methods": ["The barrier for hopping along the step's foot spans 0.091 eV among these 3 methods, or 22% of their mean size.", "The adsorption energy at the step's foot spans 1.258 eV among these 3 methods, or 34% of their mean size.", "Of descent by a hop and descent by exchange, descent by exchange is lower in r²SCAN+rVV10, PBEsol and RPBE.", "They agree on the sign of each energy that more than one of them gives."], "rates_per_second": {"about": "At 25, 100, 250 and 400 °C, for crossing one copy of that saddle from the site that its barrier counts from, by transition-state theory with no tunnelling or recrossing. Every method takes r²SCAN+rVV10's prefactors, which treat the adatom alone, on a held slab, as a quantum harmonic oscillator. The prefactors haven't been checked against measurements, and an error of 0.1 eV in a barrier changes a rate 49-fold at 25 °C and 5.6-fold at 400 °C.", "hopping on the terrace": {"prefactor": "1.1e12, 1.1e12, 1.1e12, 1.1e12 (from vibrations of 1.5, 1.5 and 3.6 THz at the site, and 2.0 and 3.6 THz across the saddle)", "note": "The barrier is under 3 kT from 25 °C in r²SCAN+rVV10, PBEsol and RPBE. The motion is then no longer by separate hops, and the rate is only a scale.", "r²SCAN+rVV10": "1.2e11, 1.9e11, 3.2e11, 4.3e11", "PBEsol": "1.1e11, 1.7e11, 2.9e11, 4.0e11", "RPBE": "1.1e11, 1.8e11, 3.0e11, 4.1e11", "fastest_over_slowest": "1.2, 1.1, 1.1, 1.1"}, "hopping along the step's foot": {"prefactor": "1.5e12, 1.5e12, 1.5e12, 1.5e12 (from vibrations of 1.8, 2.6 and 3.1 THz at the site, and 3.0 and 3.2 THz across the saddle)", "r²SCAN+rVV10": "4.3e4, 1.4e6, 7.6e7, 6.9e8", "PBEsol": "3.7e4, 1.3e6, 6.9e7, 6.4e8", "RPBE": "1.3e6, 2.1e7, 5.2e8, 3.1e9", "fastest_over_slowest": "35, 17, 7.5, 4.8"}, "descending by a hop": {"prefactor": "1.3e12, 1.3e12, 1.3e12, 1.3e12 (from vibrations of 1.5, 1.7 and 3.6 THz at the site, and 2.0 and 3.6 THz across the saddle)", "r²SCAN+rVV10": "3.7e4, 1.2e6, 6.5e7, 5.9e8", "PBEsol": "2.1e4, 7.6e5, 4.6e7, 4.5e8", "RPBE": "7.4e6, 8.3e7, 1.3e9, 6.1e9", "fastest_over_slowest": "3.6e2, 1.1e2, 28, 14"}, "descending by exchange": {"prefactor": "1.1e12, 1.1e12, 1.1e12, 1.1e12 (assumed to be that for hopping on the terrace, so these rates may be tenfold off or more)", "r²SCAN+rVV10": "5.5e8, 2.6e9, 1.5e10, 3.9e10", "PBEsol": "3.6e8, 1.8e9, 1.2e10, 3.2e10", "RPBE": "6.5e7, 4.6e8, 4.4e9, 1.5e10", "fastest_over_slowest": "8.5, 5.5, 3.4, 2.6"}}, "sites_and_saddles_in_r²SCAN+rVV10": {"terrace site": {"nearest_neighbours_A": "3 Cu at 2.50", "distance_beyond_the_edge's_row_A": -2.84, "height_over_the_edge's_row_A": 2.07, "most_displaced_atom_of_the_slab": "Cu, by 0.05 Å", "adatom's_Bader_charge_e": -0.33, "adatom's_Hirshfeld_moment_muB": 0.0, "change_in_the_work_function_eV": -0.12, "atoms_around_the_adatom_A": "Au 0.00 0.00 0.00; Cu 0.00 -1.12 -2.23; Cu 1.30 1.07 -1.85; Cu -1.30 1.07 -1.85; Cu 0.00 3.16 -1.54; Cu 2.52 -1.09 -2.21; Cu -2.52 -1.09 -2.21"}, "saddle on the terrace": {"energy_over_the_terrace_site_eV": 0.057, "nearest_neighbours_A": "2 Cu at 2.45, 1 Cu at 2.82, 1 Cu at 2.87", "distance_beyond_the_edge's_row_A": -3.21, "height_over_the_edge's_row_A": 2.06, "most_displaced_atom_of_the_slab": "Cu, by 0.12 Å", "adatom's_Bader_charge_e": -0.33, "adatom's_Hirshfeld_moment_muB": 0.0, "change_in_the_work_function_eV": -0.12, "adatom's_rough_share_of_the_motion_along_the_path": 0.97, "atoms_around_the_adatom_A": "Au 0.00 0.00 0.00; Cu -0.71 -0.78 -2.21; Cu 0.65 1.51 -1.82; Cu 1.81 -0.71 -2.04; Cu -1.88 1.38 -1.68; Cu 0.59 -2.87 -2.51; Cu 3.14 1.43 -1.76; Cu -0.66 3.56 -1.46; Cu -3.21 -0.73 -2.14; Cu 0.59 0.37 -4.03"}, "site at the brink": {"energy_over_the_terrace_site_eV": -0.063, "nearest_neighbours_A": "1 Cu at 2.48, 1 Cu at 2.50, 1 Cu at 2.51", "distance_beyond_the_edge's_row_A": -0.68, "height_over_the_edge's_row_A": 2.04, "most_displaced_atom_of_the_slab": "Cu, by 0.06 Å", "adatom's_Bader_charge_e": -0.35, "adatom's_Hirshfeld_moment_muB": 0.0, "change_in_the_work_function_eV": -0.07, "atoms_around_the_adatom_A": "Au 0.00 0.00 0.00; Cu 0.00 -1.13 -2.21; Cu 1.28 1.07 -1.87; Cu -1.29 1.06 -1.87; Cu 2.51 -1.09 -2.18; Cu -2.52 -1.09 -2.18"}, "saddle of the descent by a hop": {"energy_over_the_terrace_site_eV": 0.384, "nearest_neighbours_A": "2 Cu at 2.44", "distance_beyond_the_edge's_row_A": 1.14, "height_over_the_edge's_row_A": 1.75, "most_displaced_atom_of_the_slab": "Cu, by 0.04 Å", "adatom's_Bader_charge_e": -0.34, "adatom's_Hirshfeld_moment_muB": 0.0, "change_in_the_work_function_eV": 0.07, "adatom's_rough_share_of_the_motion_along_the_path": 0.98, "atoms_around_the_adatom_A": "Au 0.00 0.00 0.00; Cu -1.29 -0.80 -1.90; Cu 1.29 -0.80 -1.90; Cu 0.00 -2.93 -2.22; Cu 0.00 0.37 -3.68; Cu -3.78 -0.82 -1.93; Cu 3.78 -0.82 -1.93; Cu 1.26 2.49 -3.32; Cu -1.26 2.49 -3.32"}, "saddle of the descent by exchange": {"energy_over_the_terrace_site_eV": 0.134, "nearest_neighbours_A": "1 Cu at 2.44, 1 Cu at 2.47, 1 Cu at 2.60, 1 Cu at 2.80", "distance_beyond_the_edge's_row_A": -0.75, "height_over_the_edge's_row_A": 1.76, "most_displaced_atom_of_the_slab": "Cu, by 0.81 Å", "adatom's_Bader_charge_e": -0.39, "adatom's_Hirshfeld_moment_muB": 0.0, "change_in_the_work_function_eV": -0.04, "adatom's_rough_share_of_the_motion_along_the_path": 0.29, "atoms_around_the_adatom_A": "Au 0.00 0.00 0.00; Cu -0.35 1.85 -1.55; Cu 1.02 -1.16 -1.93; Cu -1.51 -1.05 -1.84; Cu 2.10 1.02 -1.54; Cu -2.76 1.08 -1.59; Cu -0.28 0.10 -3.73; Cu -0.28 -3.23 -2.28; Cu 3.51 -1.07 -1.91"}, "site at the step's foot": {"energy_over_the_terrace_site_eV": -0.701, "nearest_neighbours_A": "1 Cu at 2.56, 2 Cu at 2.57, 2 Cu at 2.58", "distance_beyond_the_edge's_row_A": 2.26, "height_over_the_edge's_row_A": 0.13, "most_displaced_atom_of_the_slab": "Cu, by 0.08 Å", "adatom's_Bader_charge_e": -0.4, "adatom's_Hirshfeld_moment_muB": 0.0, "change_in_the_work_function_eV": 0.03, "atoms_around_the_adatom_A": "Au 0.00 0.00 0.00; Cu 0.00 -1.05 -2.33; Cu -1.28 1.13 -1.91; Cu 1.28 1.13 -1.91; Cu -1.27 -2.20 -0.47; Cu 1.27 -2.20 -0.47; Cu -2.53 -1.02 -2.28; Cu 2.53 -1.02 -2.28; Cu 0.00 3.24 -1.54"}, "saddle along the step's foot": {"energy_over_the_terrace_site_eV": -0.255, "nearest_neighbours_A": "1 Cu at 2.42, 1 Cu at 2.43, 1 Cu at 2.76, 1 Cu at 2.77", "distance_beyond_the_edge's_row_A": 2.25, "height_over_the_edge's_row_A": 0.16, "most_displaced_atom_of_the_slab": "Cu, by 0.20 Å", "adatom's_Bader_charge_e": -0.35, "adatom's_Hirshfeld_moment_muB": 0.0, "change_in_the_work_function_eV": 0.01, "adatom's_rough_share_of_the_motion_along_the_path": 0.94, "atoms_around_the_adatom_A": "Au 0.00 0.00 0.00; Cu 0.00 1.23 -2.09; Cu 0.00 -2.38 -0.49; Cu 1.24 -1.00 -2.26; Cu -1.25 -1.00 -2.26; Cu -2.51 1.12 -1.92; Cu 2.51 1.12 -1.92; Cu -2.50 -2.20 -0.51; Cu 2.50 -2.20 -0.51; Cu -1.27 3.27 -1.59; Cu 1.27 3.27 -1.59"}}, "clean_surface": {"work_function_eV": {"r²SCAN+rVV10": 4.74, "PBEsol": 4.77, "RPBE": 4.43}}, "free_atom": {"moment_muB": {"r²SCAN+rVV10": 1.0, "PBEsol": 1.0, "RPBE": 1.0}}, "run_times": ["r²SCAN+rVV10 relaxation of a bulk metal in the DFT code (1 atoms): 8 s on 8 vCPUs (AMD EPYC).", "r²SCAN+rVV10 relaxation of a clean slab (96 atoms): 491 s on 16 vCPUs (AMD EPYC).", "search for sites and paths on the learned potential PET-MAD-S v1.6.0 (97 atoms): 285 s on 8 vCPUs (AMD EPYC).", "r²SCAN+rVV10 single points that steer the search in the DFT code, 4 runs (97 atoms): 219 to 562 s each on 16 vCPUs (AMD EPYC, Intel Xeon).", "search for sites and paths on the learned potential PET-MAD-S v1.6.0, corrected to the DFT points so far, 3 runs (97 atoms): 308 to 383 s each on 8 vCPUs (AMD EPYC, Intel Xeon).", "r²SCAN+rVV10 points that settle a minimum, and its search for lower states, in the DFT code, 4 runs (97 atoms): 795 to 1,772 s each on 16 vCPUs (AMD EPYC, Intel Xeon).", "r²SCAN+rVV10 points that settle a saddle, and its search for lower states, in the DFT code, 4 runs (97 atoms): 842 to 1,466 s each on 16 vCPUs (AMD EPYC, Intel Xeon, Intel Xeon 6975P-C).", "r²SCAN+rVV10 single point of a clean slab, with the search for lower states, in the DFT code (96 atoms): 538 s on 16 vCPUs (AMD EPYC).", "r²SCAN+rVV10 states of a free atom in the DFT code (1 atoms): 21 s on 8 vCPUs (AMD EPYC).", "r²SCAN+rVV10 single points for the adatom's vibrations in the DFT code, 6 runs (97 atoms): 453 to 1,848 s each on 16 vCPUs (AMD EPYC 9755, Intel Xeon, Intel Xeon 6975P-C).", "PBEsol relaxation of a bulk metal in the DFT code (1 atoms): 7 s on 8 vCPUs (AMD EPYC).", "PBEsol relaxation of a clean slab, 2 runs (96 atoms): 31 to 380 s each on 16 vCPUs (AMD EPYC).", "PBEsol single point of a clean slab, with the search for lower states, in the DFT code (96 atoms): 314 s on 16 vCPUs (AMD EPYC).", "PBEsol states of a free atom in the DFT code (1 atoms): 10 s on 8 vCPUs (AMD EPYC).", "PBEsol points that settle a minimum, and its search for lower states, in the DFT code, 3 runs (97 atoms): 426 to 519 s each on 16 vCPUs (Intel Xeon, Intel Xeon 6975P-C).", "PBEsol points that settle a saddle, and its search for lower states, in the DFT code, 4 runs (97 atoms): 365 to 2,679 s each on 16 vCPUs (AMD EPYC, Intel Xeon).", "RPBE relaxation of a bulk metal in the DFT code (1 atoms): 6 s on 8 vCPUs (AMD EPYC).", "RPBE relaxation of a clean slab, 2 runs (96 atoms): 41 to 372 s each on 16 vCPUs (AMD EPYC).", "RPBE single point of a clean slab, with the search for lower states, in the DFT code (96 atoms): 398 s on 16 vCPUs (AMD EPYC).", "RPBE states of a free atom in the DFT code (1 atoms): 9 s on 8 vCPUs (AMD EPYC).", "RPBE points that settle a minimum, and its search for lower states, in the DFT code, 3 runs (97 atoms): 450 to 1,002 s each on 16 vCPUs (AMD EPYC, AMD EPYC 9755, Intel Xeon).", "RPBE points that settle a saddle, and its search for lower states, in the DFT code, 4 runs (97 atoms): 952 to 2,660 s each on 16 vCPUs (Intel Xeon)."]}